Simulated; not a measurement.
{"formula": "C2H5ClCuO4", "space_group": "P2_1/c", "property": "relaxed structure and formation energy", "method": {"name": "r²SCAN+rVV10", "program": "dft", "known_error": "On molecular and organic crystals with hydrogen in our tests, none with a Hubbard U, it put 14 formation energies 0.1 eV per atom below their measured enthalpies, and made volumes 5% too small, on average. Its competing phases and elements may have used any of our builds. Put on one zero, their energies agreed within 0.13 meV per atom in nine of ten, but about one magnetic run in fifty ended in another state."}, "notes": ["The hull is built from a list of measured and predicted phases of these elements, in the same method. Most of those were relaxed by a learned potential and then loosely by DFT, which in a few left the potential's cell as it was.", "In our tests the cohesive energies of 22 transition metals missed by 0.4 eV per atom on average, and a compound carries its elements' errors in proportion.", "The formation energy leaves out zero-point energy, which matters with so much hydrogen.", "An organic compound can lie far above the hull and still keep, since its bonds change only over high barriers.", "The groups are judged by their atoms' distances, and leave out bonds to metals.", "A label such as H1 counts that element's sites, in the structure's order.", "The formation energy is relative to fcc Cu, H₂ molecules, graphite, O₂ molecules and Cl₂ molecules.", "Our list of phases has no other structure of this formula, so none was compared.", "r²SCAN binds monovalent Cu in oxides too weakly against divalent Cu and the metal, by about 0.1 eV for each Cu atom in our test against measurement. So it makes Cu₂O unstable against CuO and Cu, though the real one is stable. r²SCAN binds monovalent Cu in halides too weakly against divalent Cu and the metal, by 0.3 to 0.5 eV for each Cu atom in our tests against measurement. So it makes the real CuCl, CuBr and CuI unstable, and halides with less Cu too stable.", "Without a U, the gap in r²SCAN+rVV10 of a compound with moments on an open d shell can be several times too narrow.", "r²SCAN+rVV10 can choose the wrong magnetic order, or give one to a crystal that really has none."], "caution": "Some of these results are doubtful; see the notes after them.", "values": {"formation_energy_eV_per_atom": -0.855, "energy_above_hull_meV_per_atom": 98, "cohesive_energy_eV_per_atom": 4.23, "band_gap_eV": 1.57, "gap_is_direct": true, "least_direct_gap_eV": 1.57, "density_g_per_cm3": 2.46, "volume_Å3_per_atom": 9.98, "magnetic_order": "ferromagnetic", "kind_of_order_is_decided_in_this_method": false, "net_moment_μB_per_formula_unit": 1.0, "covalent_groups_of_non_metals_per_formula_unit": {"H2O": 1, "C2H3O3": 1}, "dimensions_of_bonding": 1, "is_polar": false, "nearest_neighbours_Å": {"H–O": 0.98, "H–C": 1.09, "C–O": 1.25, "Cu–O": 1.93, "H–Cl": 2.06}, "neighbours": {"Cu": "3 O (1 at 1.93, 1 at 1.94 and 1 at 1.96 Å) and 2 Cl at 2.24 and 2.66 Å [CuO₃Cl₂ square pyramid]", "H1": "1 O at 0.98 Å, facing 1 Cl at 2.06 Å (O–H···Cl 166°)", "H2": "1 O at 0.98 Å, facing 1 O at 1.78 Å (O–H···O 157°)", "H3 and H4": "1 C at 1.09 Å", "H5": "1 O at 1.02 Å, facing 1 O at 1.57 Å (O–H···O 177°)", "C1": "2 H at 1.09 Å (108° apart), 1 O at 1.43 Å and 1 C at 1.51 Å (O–C–C 110°)", "C2": "2 O at 1.25 and 1.27 Å (123° apart) and 1 C at 1.51 Å", "O1": "2 H at 0.98 Å (106° apart) and 1 Cu at 1.93 Å", "O2": "1 C at 1.25 Å", "O3": "1 C at 1.27 Å and 1 Cu at 1.94 Å (C–O–Cu 115°)", "O4": "1 H at 1.02 Å, 1 C at 1.43 Å and 1 Cu at 1.96 Å (C–O–Cu 113°)", "Cl": "1 H at 2.06 Å (bonded to another atom) and 2 Cu at 2.24 and 2.66 Å (Cu–Cl–Cu 119°)"}, "shortest_distances_of_other_pairs_Å": {"Cu–C": 2.74}, "lowest_mixture_of_other_formulas": [{"formula": "H2O", "space_group": "R-3", "share_of_atoms": 0.577, "formation_energy_eV_per_atom": -1.067, "structure_is_from": "the Materials Project"}, {"formula": "CO2", "space_group": "Pa-3", "share_of_atoms": 0.173, "formation_energy_eV_per_atom": -1.384, "structure_is_from": "the Materials Project"}, {"formula": "Cu3Cl4", "space_group": "I-42m", "share_of_atoms": 0.135, "formation_energy_eV_per_atom": -0.725, "structure_is_from": "OQMD"}, {"formula": "C", "share_of_atoms": 0.096}, {"formula": "Cu", "share_of_atoms": 0.019}], "energy_above_that_mixture_meV_per_atom": 98}, "measured": ["Measured at 100 K: a = 7.630 Å, b = 10.090 Å, c = 7.460 Å and β = 109.63° (Fun et al., Acta Crystallographica E, 2008; COD 2218535). The relaxed volume is 4.1% smaller. In the measured cell, the relaxed fractional coordinates put every atom but H within 0.13 Å of its measured place, and every H within 0.29 Å. A measured place of H is often rough, above all where it was found with X-rays, which hardly see H and put it too near the atom that it is bonded to.", "Measured: volume 10.40 Å³/atom (100 K, diffraction)."], "structure": {"cell": {"a": 7.591, "b": 9.827, "c": 7.406, "beta": 110.13}, "sites": [["Cu", "4e", 0.2141, 0.1459, 0.3521], ["H", "4e", 0.019, 0.5617, 0.7133], ["H", "4e", 0.0937, 0.5228, 0.1837], ["H", "4e", 0.2923, 0.7017, -0.0135], ["H", "4e", 0.3708, 0.7712, 0.2201], ["H", "4e", 0.3998, 0.1406, 0.8475], ["C", "4e", 0.4123, 0.7083, 0.1205], ["C", "4e", 0.461, 0.5664, 0.1997], ["O", "4e", 0.0343, 0.0015, 0.3204], ["O", "4e", 0.3397, 0.0012, 0.7406], ["O", "4e", 0.3782, 0.0198, 0.2834], ["O", "4e", 0.4314, 0.2317, 0.9158], ["Cl", "4e", 0.056, 0.2177, 0.9852]], "relaxed_in": "r²SCAN+rVV10", "before_relaxation": {"source": "a measured one from the Crystallography Open Database", "space_group": "P2_1/c", "cell": {"a": 7.63, "b": 10.09, "c": 7.46, "beta": 109.63}, "sites": [["Cu", "4e", 0.2099, 0.1434, 0.3459], ["H", "4e", 0.026, 0.55, 0.74], ["H", "4e", 0.078, 0.526, 0.191], ["H", "4e", 0.317, 0.7001, 0.019], ["H", "4e", 0.386, 0.7483, 0.227], ["H", "4e", 0.404, 0.169, 0.849], ["C", "4e", 0.4174, 0.7005, 0.1324], ["C", "4e", 0.4661, 0.5593, 0.1994], ["O", "4e", 0.0265, 0.0056, 0.309], ["O", "4e", 0.3433, 0.0102, 0.7309], ["O", "4e", 0.3723, 0.0171, 0.2829], ["O", "4e", 0.427, 0.2387, 0.9022], ["Cl", "4e", 0.0554, 0.2215, 0.9805]]}}, "notes_on_the_results": {"notes": ["DFT reaches this structure both by itself and after a learned potential has taken the relaxation's first steps. No distortion of lower symmetry was looked for, except any that an order of spins or orbitals brings, so the crystal may be unstable against one.", "Through its 3 O and 2 Cl, Cu shares corners with 2 Cu (Cu–Cl–Cu 119°). That count leaves out C.", "The strongest bonds, judged by their lengths, form chains, and the shortest contact between those is H–O at 1.57 Å. Between atoms other than H it is O–O at 2.58 Å.", "The relaxed crystal is itself among the listed phases, and the Materials Project or the COD lists a sample in its space group.", "The magnetic order is undecided, since the lowest states are too close to rank with confidence.", "The band gap is direct, at the zone-boundary point k = (0.5, 0, 0). Both edges of the gap belong to the minority spin. Here k is in the reciprocal axes of the conventional cell."]}, "run_times": {"relaxation_and_ground_state": ["The learned potential PET-MAD, first guess at the structure, which DFT may not use (52 atoms): 25 s on 4 vCPUs (AMD EPYC).", "r²SCAN+rVV10 single point, 20 runs: from 4 s (52 atoms, 12 k-points, light settings) to 19 s (104 atoms, 9 k-points, spin-polarised, light settings) on 16 vCPUs (AMD EPYC), summing to 4.3 min.", "r²SCAN+rVV10 relaxation, 5 runs (52 atoms, spin-polarised): from 24 s (12 k-points, 11 steps) to 92 s (72 k-points, 3 steps) on 16 vCPUs (AMD EPYC), summing to 4.3 min.", "r²SCAN+rVV10 single point with band energies, 3 runs (52 atoms, 72 k-points, spin-polarised): from 20 s (bands at 10 k-points) to 52 s (bands at 73 k-points) on 16 vCPUs (AMD EPYC), summing to 1.8 min.", "Together these used 2.8 vCPU-hours."]}}